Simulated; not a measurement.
{"formula": "Sc2O3", "space_group": "R-3", "property": "relaxed structure and formation energy", "method": {"name": "r²SCAN", "program": "dft", "known_error": "On oxides and halides in our tests, it missed measured formation enthalpies by 0.07 eV per atom and volumes by 1% on average. Its competing phases and elements may have used any of our builds. Put on one zero, their energies agreed within 0.13 meV per atom in nine of ten, but about one magnetic run in fifty ended in another state."}, "notes": ["A learned potential took the relaxation's first steps, and DFT finished it. No distortion of lower symmetry was looked for, except any that an order of spins or orbitals brings, so the crystal may be unstable against one.", "The hull is built from a list of measured and predicted phases of these elements, in the same method. Most of those were relaxed by a learned potential and then loosely by DFT, which in a few left the potential's cell as it was.", "In our tests the cohesive energies of 22 transition metals missed by 0.4 eV per atom on average, and a compound carries its elements' errors in proportion.", "A label such as Sc1 counts that element's sites, in the structure's order.", "The formation energy is relative to hcp Sc (ferromagnetic in r²SCAN, unlike the real metal; the moments lower that metal by about 40 meV per Sc atom) and O₂ molecules.", "The gap in r²SCAN is typically 20 to 30% too narrow, by our tests."], "structure": {"cell": {"a": 5.385, "c": 14.69}, "sites": [["Sc", "3a", 0, 0, 0], ["Sc", "3b", 0, 0, 0.5], ["Sc", "6c", 0, 0, 0.2002], ["O", "18f", 0.0169, 0.3069, 0.0942]], "relaxed_in": "r²SCAN", "before_relaxation": {"source": "a calculated one from the Alexandria database", "space_group": "R-3", "cell": {"a": 5.423, "c": 14.849}, "sites": [["Sc", "3a", 0, 0, 0], ["Sc", "3b", 0, 0, 0.5], ["Sc", "6c", 0, 0, 0.1998], ["O", "18f", 0.0165, 0.307, 0.0941]]}}, "values": {"formation_energy_eV_per_atom": -3.761, "energy_above_hull_meV_per_atom": 97, "cohesive_energy_eV_per_atom": 7.08, "band_gap_eV": 4.67, "gap_is_direct": false, "least_direct_gap_eV": 4.69, "density_g_per_cm3": 3.72, "volume_Å3_per_atom": 12.3, "magnetic_order": "none", "dimensions_of_bonding": 3, "is_polar": false, "nearest_neighbours_Å": {"Sc–O": 2.04}, "neighbours": {"Sc1": "6 O at 2.12 Å [ScO₆ octahedron, angles 82 to 98°]", "Sc2": "6 O at 2.12 Å [ScO₆ octahedron, angles 83 to 97°]", "Sc3": "6 O (3 at 2.04 and 3 at 2.24 Å) [ScO₆ octahedron, angles 77 to 112°]", "O": "4 Sc (1 at 2.04, 2 at 2.12 and 1 at 2.24 Å)"}, "shortest_distances_of_other_pairs_Å": {"Sc–Sc": 2.94}, "lowest_mixture_of_other_formulas": [{"formula": "ScO2", "space_group": "Cmcm", "share_of_atoms": 0.6, "formation_energy_eV_per_atom": -2.855, "structure_is_from": "the Materials Project"}, {"formula": "ScO", "space_group": "Fm-3m", "share_of_atoms": 0.4, "formation_energy_eV_per_atom": -3.116, "structure_is_from": "the Materials Project"}], "energy_above_that_mixture_meV_per_atom": -801}, "measured": ["Measured on Sc2O3 (Ia-3): band gap 5.7 eV.", "Measured on Sc2O3 (bixbyite, Ia-3): band gap 6.3 eV.", "Measured on Sc2O3 (cubic, Ia-3): band gap 6.0 eV.", "Measured on Sc2O3 (Ia-3): band gap 6.0 eV (approximate).", "Measured on Sc2O3 (Ia-3): cohesive energy 7.07 eV per atom (heats of formation).", "Measured on Sc2O3 (Ia-3): cohesive energy 7.03 eV per atom (with the zero-point motion left in, extrapolated to 0 K, from enthalpies of formation and atomisation).", "Measured on Sc2O3 (cubic, Ia-3): density 3.841 g/cm³ (theoretical density).", "Measured on Sc2O3 (Ia-3): density 3.864 g/cm³ (powder, given as specific gravity).", "Measured on Sc2O3 (cubic, Ia-3): density 3.91 g/cm³ (single crystal).", "Measured on Sc2O3 (Ia-3): formation enthalpy -1906.7 kJ/mol (298 K).", "Measured on Sc2O3 (Ia-3): formation enthalpy -455.4 kcal/mol (298 K).", "Measured on Sc2O3 (Ia-3): formation enthalpy -1908 kJ/mol (298 K, Kubaschewski thermochemical tables).", "Measured on Sc2O3 (Ia-3): volume 11.92 Å³/atom (diffraction).", "Measured on Sc2O3 (Ia-3): volume 11.80 Å³/atom (diffraction).", "Measured on Sc2O3 (Ia-3): volume 11.96 Å³/atom (diffraction)."], "notes_on_the_results": {"notes": ["Through its 6 O, Sc1 shares faces with 2 Sc, and corners with 12 Sc (Sc–O–Sc 124 to 138°). Through its 6 O, Sc2 shares edges with 6 Sc, and corners with 6 Sc (Sc–O–Sc 138°). Through its 6 O, Sc3 shares a face with 1 Sc, edges with 6 Sc, and corners with 3 Sc (Sc–O–Sc 124°).", "The crystal lies 97 meV per atom above another structure of this formula, a measured one (COD 4501808) in space group Ia-3. That structure has a formation energy of −3.857 eV per atom and 11.9 Å³ per atom, and is listed with 40 atoms in its primitive cell. On its own mesh of k-points, that structure's gap is 4.4 eV in r²SCAN.", "No moments survive from a start with parallel spins.", "The band gap is indirect, from a point near k = (0.03, 0.03, 0.67) to the zone-boundary point k = (0, 0.5, 1). The least direct gap lies at the zone-boundary point k = (0, 0.5, 1). Here k is in the reciprocal axes of the conventional cell."]}, "run_times": {"relaxation_and_ground_state": ["The learned potential PET-MAD, first guess at the structure, which DFT may not use (10 atoms): 11 s on 4 vCPUs (Intel Xeon).", "r²SCAN single point, 2 runs (10 atoms): 7 s (7×7×7 k-mesh) and 8 s (98 k-points, spin-polarised) on 4 vCPUs (AMD EPYC).", "r²SCAN relaxation (10 atoms, 98 k-points, 5 steps): 9 s on 4 vCPUs (AMD EPYC).", "r²SCAN single point with band energies, 2 runs (10 atoms, 98 k-points): 6 s (bands at 35 k-points) and 8 s (bands at 90 k-points) on 4 vCPUs (AMD EPYC).", "Together these used 3.3 vCPU-minutes."]}}